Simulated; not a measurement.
{"formula": "Li4BiNiO6", "space_group": "C2", "property": "refractive index and optical absorption", "method": {"name": "r²SCAN+U by independent particles, moved to HSE06's gap, without excitons, local fields, phonons or spin–orbit coupling", "program": "dft", "known_error": "We have no test on magnets, and in our tests on 54 other crystals with direct gaps over 1.2 eV, it missed the refractive index measured below the gap by 3% on average."}, "notes": ["Spin–orbit coupling, which is left out, may change the gap and this spectrum.", "The onsets share the error of HSE06's gap. In our tests on 44 magnetic insulators of 3d metals, HSE06 missed the measured gap, mostly an edge of absorption, by 0.7 eV on average, and was usually too wide.", "The remaining notes are on the crystal's structure and ground state.", "In our tests on oxides, the gap in r²SCAN with a U missed measured ones by 0.5 eV on average, and was about as often too wide as too narrow.", "r²SCAN+U can choose the wrong magnetic order, or give one to a crystal that really has none."], "caution": "Some of these results are doubtful; see the notes after them.", "structure": {"cell": {"a": 5.133, "b": 9.134, "c": 5.103, "beta": 107.76}, "sites": [["Li", "2a", 0, 0, 0], ["Li", "2a", 0, 0.3136, 0], ["Li", "2a", 0, 0.6878, 0], ["Li", "2b", 0, 0.1636, 0.5], ["Bi", "2b", 0, 0.4997, 0.5], ["Ni", "2b", 0, 0.8293, 0.5], ["O", "4c", 0.2313, 0.8321, 0.277], ["O", "4c", 0.2328, 0.6664, 0.7418], ["O", "4c", 0.2428, 0.9802, 0.7416]], "relaxed_in": "r²SCAN+U (U = 2.4 eV on Ni)", "starting_structure": "a calculated one from the Open Quantum Materials Database"}, "values": {"refractive_index_at_long_wavelengths": 2.12, "electronic_permittivity": 4.51, "refractive_index_at_589_nm": 2.26, "refractive_index_at_589_nm_by_polarisation": {"at 39° from c": 2.14, "at 17° from b": 2.22, "at 18° from a": 2.4}, "birefringence_at_long_wavelengths": 0.214, "birefringence_at_589_nm": 0.263, "abbe_number": null, "onset_of_direct_absorption_at_1_per_μm_eV": 2.38, "onset_above_band_gap_eV": 0.13, "onset_of_direct_absorption_at_10_per_μm_eV": 3.38, "direct_absorption_at_589_nm_per_μm": 0, "efficiency_of_an_ideal_solar_cell_0.5_μm_thick_by_direct_absorption_percent": 7.2}, "ground_state": {"method": "r²SCAN+U", "program": "dft", "energy_above_hull_meV_per_atom": 6, "magnetic_order": "antiferromagnetic", "kind_of_order_is_decided_in_this_method": false}, "notes_on_the_results": {"notes": ["Every transition is moved up by 1.44 eV, which makes the least direct gap 2.38 eV, as in HSE06. The band gap in HSE06 is 2.25 eV, and without phonons nothing is absorbed between the two.", "The transition across r²SCAN+U's least direct gap is weak: its Kane energy 2|p|²/m is 0.02 eV, as a mean over polarisations. No transition at that point up to 3.0 eV higher has a mean Kane energy of 1 eV.", "Some polarisation reaches 1 per μm at 2.38 eV, and at 2.53 eV all of them do, a spread of 0.15 eV. The first polarisation lies at 40° from a and the last at 35° from c, 89° apart.", "Up to 9 eV, the mean ε₂, smoothed by 0.1 eV, has peaks of 0.63 at 2.5 eV, 3.4 at 3.6 eV, 5.2 at 5.2 eV and 4.4 at 5.8 eV.", "The mean index rises by 0.0654 from 656 to 486 nm, for an Abbe number of 19.2, which doesn't count, since the crystal absorbs at or near those wavelengths.", "Sunlight (AM1.5G) offers 9.7 mA/cm² above the band gap of 2.25 eV, of which a film 500 nm thick on a mirror, with no reflection at its front, absorbs 4.0 by direct transitions. With only the radiative loss of a perfect absorber with that gap, a film's efficiency would be 7.2%. That is as uncertain as the absorption near the edge.", "The shift exceeds the gap that it corrects, so the strength of the absorption near the edge is uncertain. Where that absorption is strong, the index is uncertain too, even at long wavelengths. In a magnet one shift for all transitions is crude, and those within an ion's own shell, which colour many such crystals, are missing. With Bi, spin–orbit coupling could lower the edge by anything from almost nothing to about 1.2 eV, and no value from this spectrum is corrected for that. If p, d or f levels of Bi form a band edge, spin–orbit coupling mixes them, which can brighten a weak or forbidden transition, though not one that parity forbids, and can shrink the spread between polarisations.", "The remaining notes are on the crystal's structure and ground state.", "The magnetic order is undecided, since the lowest states are too close to rank with confidence.", "The gap depends on the order: in r²SCAN+U and on the same k-points, another state, with a net moment of 1.0 μB per formula unit, has a gap that is 0.26 eV narrower."]}, "run_times": {"this_property": ["HSE06 single point with band energies (24 atoms, 32 k-points, bands at 6 k-points, spin-polarised): 61 s on 16 vCPUs (AMD EPYC).", "r²SCAN+U single point with independent-particle optics (24 atoms, 160 k-points, 80-point k-mesh for the optics, 148 bands, k·p interpolation between the k-points, spin-polarised): 2.2 min on 16 vCPUs (Intel Xeon).", "r²SCAN+U single point with independent-particle optics (24 atoms, 160 k-points, 1 k-point for the optics, 40 empty bands, spin-polarised): 54 s on 16 vCPUs (AMD EPYC).", "Together these used 65 vCPU-minutes."]}}